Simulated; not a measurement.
{"formula": "CaLaPt2Zn4", "space_group": "Amm2", "property": "Bader charges", "method": {"name": "r²SCAN, with Bader's analysis of the density", "program": "our DFT code", "known_error": "In our tests on over 100 crystals, our DFT code's and VASP's mean charges of an element differed by 0.01 e in the median, and by about 0.3 e at most, in perchlorates, where our DFT code's match a calculation with all the electrons."}, "notes": ["Sites are numbered by element in the order of the structure's list, and are given only where an element's atoms differ by 0.05 e or more.", "A Bader charge is not an oxidation state: in a salt it's usually smaller, and in an alloy it also counts how the atoms share the space.", "Our own script averages the atoms' charges, and gives any maximum of the density on a bond between two like atoms of a non-metal or metalloid to those atoms.", "Electrons between the atoms, as in an electride, count as an atom's unless the density has a maximum there.", "The values leave out spin–orbit coupling."], "values": {"mean_charges_e": {"Ca": 1.39, "La": 1.48, "Pt": -1.43, "Zn": -0.01}, "charges_of_unlike_sites_e": {"Pt1": -1.46, "Pt2": -1.39}, "mean_basin_volumes_Å3": {"Ca": 13.7, "La": 21.8, "Pt": 25.3, "Zn": 17.5}}, "structure": {"cell": {"a": 7.393, "b": 4.213, "c": 10.034}, "sites": [["Ca", "2a", 0, 0, 0], ["La", "2b", 0.5, 0, 0.1394], ["Pt", "2a", 0, 0, 0.2847], ["Pt", "2b", 0.5, 0, 0.8549], ["Zn", "4c", 0.1868, 0, 0.717], ["Zn", "4c", 0.2993, 0, 0.4238]], "relaxed_in": "r²SCAN", "starting_structure": "a calculated one from the Open Quantum Materials Database"}, "ground_state": {"method": "r²SCAN", "program": "our DFT code", "energy_above_hull_meV_per_atom": 34, "magnetic_order": "none"}, "run_times": {"this_property": ["Our DFT code, r²SCAN single point with Bader charges (8 atoms, 600 k-points): 71 s on 4 vCPUs (AMD EPYC)."]}}